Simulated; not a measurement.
{"formula": "Bi2Si3O9", "space_group": "P6_3/m", "property": "electronic permittivity and Born charges", "method": {"name": "HSE06 perturbation theory, with the ions held, on the structure from r²SCAN", "program": "dft", "known_error": "In our tests of HSE06 on 19 crystals without moments, the electronic permittivity was typically 2% from the measured one, and at worst 35% too low."}, "notes": ["The indices and the reflectance, at normal incidence, hold well below the gap and above the vibrations, and the polarisability is by Clausius and Mossotti's relation. A single permittivity is a mean over directions, and the single index and the reflectance follow from the mean electronic permittivity. The principal indices are listed lowest first, and the birefringence is their spread.", "Tensors have x along a and y in the plane of a and b, and a Born tensor is that of the atom at its site's listed position, with a row for each direction of the field. An element's sites are numbered in the structure's order.", "The structure's stability wasn't tested in HSE06.", "The values leave out spin–orbit coupling.", "The remaining notes are on the crystal's structure and ground state.", "With spin–orbit coupling a gap in r²SCAN is usually too narrow, so it needn't be nearer the real one than the gap without."], "values": {"electronic_permittivity": 3.29, "refractive_index": 1.81, "principal_refractive_indices": [1.779, 1.829, 1.829], "birefringence": 0.051, "reflectance_below_the_gap": 0.083, "electronic_polarisability_Å3_per_formula_unit": 19.9, "electronic_permittivity_tensor": [[3.35, 0, 0], [0, 3.35, 0], [0, 0, 3.16]], "born_charges_e": [{"site": "Bi", "mean": 4.1, "tensor": [[4.4, 0.05, 0], [-0.05, 4.4, 0], [0, 0, 3.5]]}, {"site": "Si", "mean": 3.52, "tensor": [[3.99, -0.16, 0], [0.27, 2.87, 0], [0, 0, 3.7]]}, {"site": "O1", "mean": -1.98, "tensor": [[-2.44, -0.77, 0], [-0.92, -2.2, 0], [0, 0, -1.29]]}, {"site": "O2", "mean": -2.14, "tensor": [[-2.4, -0.07, 1.02], [-0.18, -1.64, -0.51], [0.62, -0.64, -2.37]]}]}, "structure": {"cell": {"a": 6.844, "c": 9.509}, "sites": [["Bi", "4f", "1/3", "2/3", 0.0253], ["Si", "6h", 0.2793, 0.0653, 0.25], ["O", "6h", 0.0565, 0.8102, 0.25], ["O", "12i", 0.0787, 0.6632, 0.6086]], "relaxed_in": "r²SCAN", "starting_structure": "a calculated one from the Materials Project"}, "ground_state": {"method": "r²SCAN", "program": "dft", "energy_above_hull_meV_per_atom": 3, "magnetic_order": "none"}, "notes_on_the_results": {"notes": ["The remaining notes are on the crystal's structure and ground state.", "Without spin–orbit coupling, a wide gap in r²SCAN of an oxide of Bi is typically within about 10% of the measured edge of absorption."]}, "run_times": {"this_property": ["HSE06 single point (28 atoms, 18 k-points): 81 s on 16 vCPUs (AMD EPYC).", "HSE06 DFPT permittivity and Born charges with their ground state (28 atoms, 18 k-points): 4.7 min on 16 vCPUs (AMD EPYC).", "Together these used 97 vCPU-minutes."]}}